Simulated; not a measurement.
{"formula": "Ba8Fe8O21", "space_group": "P1", "property": "band gap and magnetic moments under pressure", "method": {"name": "r²SCAN+U (U = 2.5 eV on Fe), from cells of slightly less and more volume with the shape and atoms relaxed, at 0 K", "program": "dft", "known_error": "In our tests of r²SCAN on nine mostly stiff crystals without moments, the gap's dE/d ln V was on average 1.0 eV from the measured one and its dE/dP 7 meV per GPa, though a soft crystal's error per GPa can be many times that, and those tests say nothing of a magnet's slopes."}, "notes": ["The remaining notes are on the crystal's structure and ground state.", "In our tests on oxides, the gap in r²SCAN with a U missed measured ones by 0.5 eV on average, and was about as often too wide as too narrow.", "r²SCAN+U can choose the wrong magnetic order, or give one to a crystal that really has none."], "caution": "Some of these results are doubtful; see the notes after them.", "structure": {"cell": {"a": 5.707, "b": 5.734, "c": 18.925, "alpha": 81.76, "beta": 88.41, "gamma": 60.37}, "sites": [["Ba", "1a", 0, 0, 0], ["Ba", "1a", 0.0742, 0.777, 0.3661], ["Ba", "1a", 0.2242, 0.5121, 0.7516], ["Ba", "1a", 0.3641, 0.2564, 0.1219], ["Ba", "1a", 0.4435, 0.0304, 0.4864], ["Ba", "1a", 0.63, 0.746, 0.8756], ["Ba", "1a", 0.7194, 0.5178, 0.2439], ["Ba", "1a", 0.8022, 0.2912, 0.6109], ["Fe", "1a", 0.0642, 0.8436, 0.1882], ["Fe", "1a", 0.1648, 0.6377, 0.549], ["Fe", "1a", 0.3067, 0.3841, 0.9384], ["Fe", "1a", 0.3889, 0.147, 0.3088], ["Fe", "1a", 0.3979, 0.961, 0.6748], ["Fe", "1a", 0.6567, 0.6759, 0.05], ["Fe", "1a", 0.7415, 0.4169, 0.4187], ["Fe", "1a", 0.9647, 0.1057, 0.8286], ["O", "1a", 0.0835, 0.2618, 0.3733], ["O", "1a", 0.111, 0.0719, 0.7375], ["O", "1a", 0.1229, 0.2659, 0.8727], ["O", "1a", 0.1228, 0.7501, 0.8768], ["O", "1a", 0.2079, 0.0157, 0.2357], ["O", "1a", 0.229, 0.4953, 0.2463], ["O", "1a", 0.3186, 0.294, 0.6184], ["O", "1a", 0.3205, 0.7585, 0.6186], ["O", "1a", 0.358, 0.7586, 0.1207], ["O", "1a", 0.4709, 0.5161, 0.4906], ["O", "1a", 0.5015, 0.0133, 0.9921], ["O", "1a", 0.5116, 0.4961, 0.9994], ["O", "1a", 0.5846, 0.7715, 0.3628], ["O", "1a", 0.5883, 0.258, 0.3673], ["O", "1a", 0.6116, 0.2719, 0.8558], ["O", "1a", 0.7168, 0.7755, 0.7246], ["O", "1a", 0.7468, 0.0211, 0.233], ["O", "1a", 0.8711, 0.7647, 0.1213], ["O", "1a", 0.9583, 0.5344, 0.5064], ["O", "1a", 0.9581, 0.9851, 0.5085], ["O", "1a", 0.9953, 0.4882, 0.0051]], "relaxed_in": "r²SCAN+U (U = 2.5 eV on Fe)", "starting_structure": "a calculated one from the Materials Project"}, "values": {"gap_slope_with_pressure_meV_per_GPa": null, "gap_slope_with_log_volume_eV": null, "least_direct_gap_slope_with_log_volume_eV": null, "log_moment_slope_with_log_volume": 0.13, "hydrostatic_bulk_modulus_GPa": 100}, "ground_state": {"method": "r²SCAN+U", "program": "dft", "energy_above_hull_meV_per_atom": 22, "band_gap_eV": 0.6, "magnetic_order": "ferrimagnetic"}, "notes_on_the_results": {"notes": ["With 2% less and more volume (steps of 0.02 in ln V), and the shape and atoms relaxed, in the same magnetic order, the pressure changes by +2.20 and −1.81 GPa, which is a bulk modulus of 100 GPa. Each 1% of volume changes a by 0.35%, b by 0.33% and c by 0.35%, and the angles too.", "The r²SCAN+U gap changes by −3 meV when squeezed and by +44 meV when stretched. Those make no single slope. The squeezed side alone gives a dE/d ln V of 0.13 eV and the stretched side 2.21, and neither counts as a result.", "The least direct gap changes by −8 meV when squeezed and by +49 meV when stretched. Those make no single slope. The squeezed side alone gives a dE/d ln V of 0.41 eV and the stretched side 2.47, and neither counts as a result.", "The integral of the spin density's size, which is 0.95 μB per atom, changes by −0.26% when squeezed and by +0.26% when stretched, so d ln m/d ln V is 0.13.", "The remaining notes are on the crystal's structure and ground state.", "The crystal's relaxation moved far from the starting structure.", "The crystal's relaxation began in space group P-1 with 37 atoms in the primitive cell, and didn't keep that symmetry."]}, "run_times": {"this_property": ["r²SCAN+U relaxation in a fixed cell, 11 runs (37 atoms, 84 k-points, spin-polarised): from 3.7 min (4 steps) to 17 min (8 steps) on 16 vCPUs, summing to 91 min.", "r²SCAN+U single point with band energies, 3 runs (37 atoms, 84 k-points, spin-polarised): from 1.7 min to 2.2 min (both of those: bands at 57 k-points) on 16 vCPUs (AMD EPYC), summing to 5.8 min.", "Together these used 26 vCPU-hours."]}}